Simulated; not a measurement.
{"fragment": "WBr5", "formula": "WBr5", "covered_by": "H*, 9 in the cell, or 7.2 a nm²", "face": "tetragonal WSi₂(112)", "about": "Part of a network of reactions for the thermal atomic layer deposition of WSi2 on itself. The slab was cut from the crystal at rev-vdW-DF2's lattice (a = 3.226, c = 7.858 Å), and is 8.4 Å thick, with its lowest 57% of atoms held and Si outermost. In rev-vdW-DF2 it had the lowest surface energy of 19 endings of 9 low-index faces that aren't polar, each in its smallest cell, at chemical potentials midway between those of the film's equilibria with its two neighbouring solids. In rev-vdW-DF2's tests of this slab with Cl, CO and an adatom, a finer k-mesh than the energies' moved an energy of adsorption by up to 0.005 eV (0.3%), a wider cell (where the site was the same) by 0.04 eV (2.4%), and more held layers by 0.09 eV (5.5%), where the percentages are of those energies' mean size. Its outer atoms shift off their symmetric places, in patterns that lie within 0.02 eV a cell of one another. The film is taken to be this form of the crystal, though it may grow in another, or be amorphous.", "method": "Plane-wave PAW DFT in our DFT code. rev-vdW-DF2 made the structures and vibrations, from starts that learned potentials proposed, and r²SCAN+rVV10, optB88-vdW and RPBE are single points on those structures. optB88-vdW is close kin to rev-vdW-DF2, so their agreement shows little. RPBE has no dispersion, so it binds large fragments too weakly, to the slab and to each other. A star marks what is adsorbed. Energies are electronic, with no zero-point energy unless they say so. PET-MAD ran with D3 dispersion. The slab is W24Si60, with its lowest 48 atoms held, in a cell of 1.24 nm² by 27.5 Å, with a dipole correction. Its k-mesh is 2×2 shifted for structures and 3×3 for energies, which are extrapolated from a Gaussian smearing of 0.2 eV. Each energy had a search for lower electronic states. rev-vdW-DF2's also tested for a magnet, and the other methods have spin only where it found one. In a bond or a structure the slab's atoms are marked (s) and the layer's (l), and z is from the slab's highest atom under the layer alone. Atoms count as bonded within 1.22 times the sum of their covalent radii plus 0.1 Å, and hollows of different stacking aren't told apart. Wavenumbers are with the slab held still, so by the reduced mass the stretch of a bond to one of its atoms is too low, by up to about half where that atom is much the lighter. The layer is held still too, so the stretch of a heavy atom's bond to one of its light atoms can be several times too low. The layer's copies are spectators, and whatever the equation names is added to them. Every structure has that same count, which stay whole on the slab but are arranged anew, and its energy is taken against the layer alone, as its own search arranged it, which needn't be the lowest way. What is added can squeeze the spectators into the rest of a small cell, which can cost more than on a wide face at this coverage. Only a metal atom that is added, bare or in a complex, may bond to spectators, and not if one of its ligands is their like. Any other bond to one counts as another species, and so as another step. Whether such a layer would form, or last at a process's temperature, isn't tested here.", "the_layer_alone_in_rev-vdW-DF2": {"copies_by_their_bonds": {"H to 1 Si": 6, "H to 1 W": 3}}, "known_errors": ["Against 9 binding energies of H, O and small molecules on Ru, Rh and Ir, derived from measurements, the mean absolute error was 0.33 eV (29% of the mean size) in rev-vdW-DF2, 0.49 (43%) in r²SCAN+rVV10, 0.33 (29%) in optB88-vdW and 0.29 (25%) in RPBE. In rev-vdW-DF2, all of them were too strong. RPBE's error is mostly that of NH₃ and two alkanes, which it binds too weakly or not at all. In rev-vdW-DF2, 7 differences between them of over 0.2 eV (0.61 on average) were 25% off, and 100% had the right sign. So rev-vdW-DF2 missed our pass mark (0.2 eV and 25%, with differences under 50% off and 85% right in sign). Trends between faces are barely tested. No measured case had a halogen, a precursor or a large ligand, or was on Mo or a compound.", "In all 26 whole reactions that were checked against tabulated enthalpies (of metal halides, carbonyls and RuO₄), all four methods put the way from the gaseous precursor to the film too far uphill, by a mean 1.6 to 1.9 eV a molecule (47% to 57% of the mean size). Their spread doesn't show this error, and how it's shared among the steps is unknown.", "That check is of clean faces. Among spectators only two values were checked, water's binding among O on Ru and CO's barrier to burning among O on Rh (with 0.44 of a layer, against the measured 0.5), and the mean absolute error was 0.18 eV (20% of the mean size) in rev-vdW-DF2, 0.33 (37%) in r²SCAN+rVV10, 0.18 (21%) in optB88-vdW and 0.27 (30%) in RPBE. These are too few for a pass.", "A lower arrangement may exist. A fragment that is no step's reactant has seldom had such a start.", "Of 161 random states and tops on covered faces, a search twice as long from another seed found one lower by over 0.1 eV for 29 (18%), by 1.12 eV at most, and only a higher one for 25. It found one for 1 of the 2 that had none.", "In 14 random cases with no spin in the narrower cells, VASP's r²SCAN+rVV10 gave the saddles' heights over their two ends within 0.008 eV of this program's on average (1.0% of their mean size), and 0.04 eV at worst."], "search": "The learned potential PET-MAD relaxed 56 starts, and then 32 changes to the lowest. The starts brought the free molecule down onto the layer or into a hole in it, or took its poses from the clean face, so a lower form may lie behind a barrier. Some were set aside, as it broke up (3 starts). Another learned potential relaxed the lowest again. DFT relaxed 6 of the proposed structures.", "reaction": "WBr5(g) → WBr5*", "its_energy_eV": {"covered": {"rev-vdW-DF2": -1.87, "r²SCAN+rVV10": -1.86, "optB88-vdW": -1.8, "RPBE": 0.19, "range": "2.06 eV, 144% of their mean size (0.07 eV without RPBE)", "signs": "differ, but only by RPBE's"}, "clean": {"rev-vdW-DF2": -3.42, "r²SCAN+rVV10": -3.75, "optB88-vdW": -3.39, "RPBE": -1.75}}, "rise_from_the_clean_face_eV": {"rev-vdW-DF2": 1.55, "r²SCAN+rVV10": 1.9, "optB88-vdW": 1.59, "RPBE": 1.94, "range": "0.39 eV, 22% of their mean size (0.35 eV without RPBE)", "signs": "agree"}, "in_rev-vdW-DF2": {"bonded": "W to 2 Si; Br to 1 Si", "bonded_on_the_clean_face": "W to 2 Si and 1 W; Br to 1 Si (×4)", "bonds_to_the_slab_Å": {"W1–Si(s)": [2.52, 2.59], "Br5–Si(s)": [2.32]}, "own_bonds_Å": {"W1–Br2": 2.54, "W1–Br3": 2.55, "W1–Br4": 2.49, "W1–Br5": 2.98, "W1–Br6": 2.49}, "bader_charge_e": -0.89, "bader_charges_e": {"W1": 1.27, "Br2": -0.41, "Br3": -0.41, "Br4": -0.41, "Br5": -0.55, "Br6": -0.38}, "work_function_eV": {"the_layer_alone": 4.82, "with_it": 5.6}, "to_the_nearest_spectators_Å": ["Br4–H(l) 2.87", "Br5–H(l) 2.87", "Br5–H(l) 2.93"], "structure_Å": "W1 0.00 0.00 1.89; Br2 -0.11 0.43 4.39; Br3 1.58 1.99 2.04; Br4 -2.18 -1.14 2.28; Br5 -1.77 2.38 2.17; Br6 1.50 -1.89 2.53; Si(s) -1.00 0.19 -0.50; Si(s) 1.52 -0.28 -0.10; Si(s) -1.87 2.92 -0.09; H(l) -1.63 -3.84 1.49; H(l) -0.25 4.12 0.47; H(l) -3.51 0.81 0.40"}, "run_times": ["a search for a fragment's layers with the learned potential PET-MAD (113 atoms): 2,451 s on 16 vCPUs (AMD EPYC).", "anneals by molecular dynamics, and relaxations with a learned potential, and not DFT (93 atoms): 118 s on one shared H100.", "relaxations with a learned potential, and not DFT, 2 runs (93 to 99 atoms): 1 to 2 s each on one shared H100.", "rev-vdW-DF2 relaxation of a slab in our DFT code, 11 runs (93 to 99 atoms): 58 to 683 s each on 16 vCPUs (AMD EPYC, Intel Xeon).", "rev-vdW-DF2 single point on a slab in our DFT code, with a search for lower electronic states, 7 runs (93 to 99 atoms): 23 to 534 s each on 16 vCPUs (AMD EPYC, Intel Xeon).", "a search for a fragment's poses with the learned potential PET-MAD (90 atoms): 1,563 s on 16 vCPUs (Intel Xeon).", "a search for a fragment's poses among spectators with the learned potential PET-MAD (99 atoms): 796 s on 16 vCPUs (Intel Xeon).", "r²SCAN+rVV10 single point on a slab in our DFT code, with a search for lower electronic states, 4 runs (93 to 99 atoms): 112 to 470 s each on 16 vCPUs (AMD EPYC, Intel Xeon).", "optB88-vdW single point on a slab in our DFT code, with a search for lower electronic states, 4 runs (93 to 99 atoms): 31 to 365 s each on 16 vCPUs (AMD EPYC).", "RPBE single point on a slab in our DFT code, with a search for lower electronic states, 4 runs (93 to 99 atoms): 34 to 285 s each on 16 vCPUs (AMD EPYC, Intel Xeon).", "rev-vdW-DF2 force constants of an adsorbate by finite differences in our DFT code (99 atoms): 630 s on 16 vCPUs (Intel Xeon).", "rev-vdW-DF2 relaxation with a molecule's height held in our DFT code, with the learned potential PET-MAD choosing the steps, 2 runs (99 atoms): 215 to 244 s each on 16 vCPUs (AMD EPYC)."]}